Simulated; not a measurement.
{"formula": "Y6C3OS2", "space_group": "C2/m", "property": "plasma frequency and Fermi velocity", "method": {"name": "r²SCAN", "program": "The DFT code and BoltzTraP2 26.3.1", "known_error": "In our tests on 28 metals, its plasma frequencies missed the measured ones by 13% in the median and were mostly too high, most of all in the magnets Fe and FeSn, at 1.7 and 2.6 times the measured."}, "caution": "Some of these results are doubtful; see the notes after them.", "structure": {"cell": {"a": 16.231, "b": 3.662, "c": 7.475, "beta": 104.62}, "sites": [["Y", "4i", 0.1558, 0, 0.1048], ["Y", "4i", 0.1683, 0, 0.5591], ["Y", "4i", 0.4929, 0, 0.7526], ["C", "2a", 0, 0, 0], ["C", "4i", 0.3364, 0, 0.6625], ["O", "2c", 0, 0, 0.5], ["S", "4i", 0.3331, 0, 0.1668]], "relaxed_in": "r²SCAN", "starting_structure": "a calculated one from the Alexandria database"}, "values": {"plasma_frequency_eV": null, "rms_fermi_velocity_1e5_m_per_s": null, "resistivity_times_mean_free_path_1e-16_ohm_m2": null}, "ground_state": {"method": "r²SCAN", "program": "dft", "energy_above_hull_meV_per_atom": 64, "magnetic_order": "none"}, "notes_on_the_results": {"notes": ["BoltzTraP2 interpolated the bands from 5538 irreducible k-points. The sums over the Fermi surface are at 300 K, without spin–orbit coupling. The plasma frequency is Drude's, unscreened. All electrons are taken to have one mean free path λ, which isn't calculated. Correlations that make electrons heavier are left out. The figures below failed a check, so they are only a guide, and aren't given as values.", "The plasma frequency is 0.31 eV along b, 0.26 at 25° from the normal to the ab plane and 0.24 at 3° from [10−1], with a root mean square of 0.27. The root-mean-square velocity is 2.37 × 10⁵ m/s. On their own k-mesh, these sums have 0.009 states per eV and atom at the Fermi level.", "The resistivity times λ is 1300 × 10⁻¹⁶ Ω m² along b, 1900 at 2° from the normal to the ab plane and 2300 at 2° from a, with a harmonic mean of 1800. A product of over 999 isn't given as a value, since it is only rough, and the k-mesh's noise can make it far too low.", "With under 0.02 states per eV and atom at the Fermi level the sums are unsure, since the k-meshes may miss or misjudge such small pockets of carriers. The valence and conduction bands overlap by next to nothing, if at all, so the number of carriers depends strongly on the temperature.", "The remaining notes are on the crystal's structure and ground state.", "The ground state's bands, in r²SCAN, touch or overlap only slightly, and that functional can close a real gap."]}, "run_times": {"this_property": ["r²SCAN single point with band energies, 12 runs (12 atoms, 120 k-points): from 9 s (bands at 320 k-points) to 39 s (bands at 1,846 k-points) on 16 vCPUs (AMD EPYC), summing to 3.9 min.", "BoltzTraP2, band interpolation and Boltzmann transport, 4 runs (12 atoms, 6 bands): from 3 s (112 irreducible k-points) to 28 s (2,018 irreducible k-points) on 4 vCPUs (AMD EPYC), summing to 40 s.", "BoltzTraP2, band interpolation and Boltzmann transport (12 atoms, 6 bands, 5,538 irreducible k-points): 84 s on 32 vCPUs (AMD EPYC).", "Together these used 1.8 vCPU-hours."]}}